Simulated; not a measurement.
{"formula": "Nb3NiAl2N", "space_group": "Fd-3m", "property": "electric field gradients and quadrupole couplings", "method": {"name": "r²SCAN", "program": "our DFT code", "known_error": "In our tests on 74 crystals, 83 quadrupole couplings of various elements lay typically 10% from the measured ones, and within 25% four times in five, though small ones can be far off."}, "notes": ["The gradients are for atoms at rest. Vzz is the tensor's principal value of largest size. A coupling is the size of eQVzz/h, for the isotope's tabulated quadrupole moment Q (Stone, IAEA, INDC(NDS)-0833, 2021).", "The gradient at Ni is less sure than the known error says. In our repeats of gradients over 0.3 × 10²¹ V/m² that passed our other checks, our DFT code's and VASP's sizes differed by over a quarter at 17 of 48 sites of Ni and 12 of 44 of Ir, against 4% of all others."], "caution": "Some of these results are doubtful; see the notes after them.", "structure": {"origin_choice": 2, "cell": {"a": 11.55}, "sites": [["Nb", "48f", 0.4378, 0.125, 0.125], ["Ni", "16c", 0, 0, 0], ["Al", "32e", 0.2073, 0.2073, 0.2073], ["N", "16d", 0.5, 0.5, 0.5]], "relaxed_in": "r²SCAN", "starting_structure": "a guess, made by putting other elements into another crystal's structure, and relaxing or resizing it with learned potentials"}, "values": {"sites": {"Nb": {"Vzz_1e21_V_per_m2": -4.47, "asymmetry": 0.38, "isotope": "93Nb", "quadrupole_coupling_size_MHz": 34.6, "highest_NQR_line_MHz": 5.69}, "Ni": {"Vzz_1e21_V_per_m2": 0.8, "asymmetry": 0.0, "isotope": "61Ni", "quadrupole_coupling_size_MHz": 3.14, "highest_NQR_line_MHz": 1.57}, "Al": {"Vzz_1e21_V_per_m2": 0.33, "asymmetry": 0.0, "Vzz_axis": "along ⟨111⟩", "isotope": "27Al", "quadrupole_coupling_size_MHz": 1.18, "highest_NQR_line_MHz": 0.353}, "N": {"Vzz_1e21_V_per_m2": null}}}, "ground_state": {"method": "r²SCAN", "program": "our DFT code", "energy_above_hull_meV_per_atom": 0, "magnetic_order": "none"}, "notes_on_the_results": {"notes": ["In 10²¹ V/m², Vzz comes out as −0.13 (asymmetry 0.00) at N. That isn't given as a value, since it changes much with the k-points.", "Among the atoms of Al, Vzz lies along 4 different directions.", "By Löwdin's projections, Al's p orbital along the axis of Vzz holds 0.79 electrons, and the two across it 0.87 each on average. These counts move charge from anions to cations, so they compare only between sites with like neighbours, and to about 0.03 electron. In our tests an imbalance of under 0.2 electron followed the gradient poorly.", "At Nb and Ni, a coarser mesh of k-points may change the gradient by up to a quarter, or by 0.04 × 10²¹ V/m² where it is small."]}, "run_times": {"this_property": ["Our DFT code, r²SCAN single point with electric field gradients (28 atoms, 7×7×7 k-mesh): 6 s on 16 vCPUs (AMD EPYC).", "Our DFT code, r²SCAN single point with electric field gradients (28 atoms, 5×5×5 k-mesh): 27 s on 4 vCPUs (Intel Xeon).", "Our DFT code, r²SCAN single point (28 atoms, 6×6×6 k-mesh): 58 s on 4 vCPUs (Intel Xeon).", "Together these used 7.3 vCPU-minutes."]}}